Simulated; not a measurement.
{"material": "amorphous Y₀.₆Si₀.₄O₁.₇ on Ga₂AsP", "family": "amorphous insulators on silicon, germanium and other cubic channels", "design": {"channel": "Ga2AsP", "host": "Y", "guest": "Si", "share": 0.4, "nitrogen": 0}, "what": "one periodic stack of amorphous Y₀.₆Si₀.₄O₁.₇ and Ga₂AsP(001), with two interfaces", "formula": "Ga48Y28As20O92P20Si19", "method": "A stack is periodic, with two abrupt interfaces on Ga₂AsP(001), and has no native oxide, interlayer, hydrogen or fixed charge. Both of the channel's faces end in Ga. The insulator has just enough extra anions to take the electrons of the faces' cut bonds. The channel is an unstrained, ordered cell of eight atoms, and not a random alloy. The insulator was melted and quenched between the faces by the learned potential PET-MAD, with every mass set to 25 u, under restraints that keep the channel whole, its back bonds free of anions, the anions apart and the film unpolarised. Then r²SCAN relaxed it for up to about eight steps at one k-point, with the channel's inner planes held, and lined up the two sides by the potentials at their atoms. The insulator's edges are medians over 6 cells of the glass alone, which PET-MAD quenched and r²SCAN relaxed. They are from PBE0 with 1/ε∞ of exact exchange, in one snapshot of PET-MAD's zero-point and 300 K vibrations. The channel's edges are HSE06's at r²SCAN's lattice, with the valence edge raised as spin–orbit coupling raises r²SCAN's. The code is our DFT code, but for the channel's lattice and spin–orbit shift and the glass's ε∞, which are VASP's.", "check_against_measurements": {"summary": "This method failed its check, against internal photoemission from one group on 12 channels and photoemission from seven groups on silicon. Between channels, a change in the insulator's conduction edge over the channel's valence edge was 0.68 eV off (root mean square), where 0.5 was allowed and predicting no change gives 0.70. A change of insulator was 0.69 eV off for electrons, against 0.64, and 0.87 for holes, against 0.92. Without silica, both were about twice as far off as predicting no change. Against internal photoemission, the conduction edges of insulators other than silica lay 0.5 eV too low on silicon, on average, and 0.5 eV too high on germanium. Barriers for holes were 0.7 eV too high on average, and Al₂O₃'s and HfO₂'s on silicon 0.9 to 2.3 eV too high. Nine of the alloy channels weren't compared, SiGe among them. The channel's gap, which the barrier for electrons subtracts, is unchecked, as are the density, the permittivity and the bonds.", "properties": {}}, "caveats": ["The potential feels no long-range field, and it sets where the ions near the interface end up, and so the interface's dipole. Melting eight pairs again in r²SCAN moved their mean barriers by up to 0.7 eV, and the standard errors leave that out.", "A stack has a gap if r²SCAN gives it over 0.3 eV at its one k-point. The others are averaged in, and the mean is unsound if they are the majority.", "By our own rule, a cell is partly crystallised if its cations' strongest Bragg peak is over half a perfect crystal's. Glassy ones have 0.15 to 0.4 of it, and some lie between.", "The hybrid's gaps of these glasses can miss those of real films by about 2 eV either way. Silica's is 9.9 eV against a measured 8.9 (Afanas'ev and Stesmans, 2000)."], "this_stack": {"electron_barrier_ev": 2.613, "hole_barrier_ev": 2.479, "r2scan_gap_at_one_k_point_ev": 2.127}, "mean_of_all_stacks": {"electron_barrier_ev": 2.243, "hole_barrier_ev": 2.848, "percent_with_a_gap": 100.0}, "partly_crystallised": false, "strongest_bragg_peak_of_the_cations": 0.179, "mean_atom_of_the_channel_faces": {"bonds_to_insulator_anions": 2.0, "bonds_to_insulator_cations": 0.0, "bonds_along_the_face": 0.0, "share_with_under_four_bonds": 0.062}, "largest_force_left_ev_angstrom": 0.098, "quench_ps": 13.8, "structure_from_learned_potential": {"lattice_angstrom": [[11.115, 0.0, 0.0], [0.0, 11.115, 0.0], [0.0, 0.0, 32.003]], "sites_fractional": [["Ga", 0.9913, 0.9785, 0.4356], ["Ga", 0.256, 0.2826, 0.4269], ["Ga", 0.9969, 0.4776, 0.4371], ["Ga", 0.2591, 0.7805, 0.4336], ["Ga", 0.4875, 0.9848, 0.4369], ["Ga", 0.773, 0.2746, 0.4331], ["Ga", 0.4945, 0.4772, 0.437], ["Ga", 0.7747, 0.7824, 0.4419], ["P", 0.1203, 0.3824, 0.3859], ["As", 0.3729, 0.1239, 0.3917], ["P", 0.1252, 0.8805, 0.389], ["As", 0.3786, 0.6284, 0.3955], ["P", 0.6315, 0.3802, 0.3913], ["As", 0.8776, 0.1221, 0.3928], ["P", 0.6307, 0.8786, 0.396], ["As", 0.8761, 0.6274, 0.3977], ["Ga", 0.0032, 0.2466, 0.3468], ["Ga", 0.2454, 0.0029, 0.3463], ["Ga", 0.0037, 0.7463, 0.349], ["Ga", 0.2501, 0.5083, 0.3475], ["Ga", 0.508, 0.251, 0.3484], ["Ga", 0.7456, 0.0026, 0.3485], ["Ga", 0.506, 0.7502, 0.3498], ["Ga", 0.7493, 0.5073, 0.3487], ["P", 0.125, 0.125, 0.3039], ["As", 0.375, 0.375, 0.3039], ["P", 0.125, 0.625, 0.3039], ["As", 0.375, 0.875, 0.3039], ["P", 0.625, 0.125, 0.3039], ["As", 0.875, 0.375, 0.3039], ["P", 0.625, 0.625, 0.3039], ["As", 0.875, 0.875, 0.3039], ["Ga", 0.0044, 0.0, 0.2605], ["Ga", 0.2456, 0.25, 0.2605], ["Ga", 0.0044, 0.5, 0.2605], ["Ga", 0.2456, 0.75, 0.2605], ["Ga", 0.5044, 0.0, 0.2605], ["Ga", 0.7456, 0.25, 0.2605], ["Ga", 0.5044, 0.5, 0.2605], ["Ga", 0.7456, 0.75, 0.2605], ["P", 0.125, 0.375, 0.2171], ["As", 0.375, 0.125, 0.2171], ["P", 0.125, 0.875, 0.2171], ["As", 0.375, 0.625, 0.2171], ["P", 0.625, 0.375, 0.2171], ["As", 0.875, 0.125, 0.2171], ["P", 0.625, 0.875, 0.2171], ["As", 0.875, 0.625, 0.2171], ["Ga", 0.0044, 0.25, 0.1737], ["Ga", 0.2456, 0.0, 0.1737], ["Ga", 0.0044, 0.75, 0.1737], ["Ga", 0.2456, 0.5, 0.1737], ["Ga", 0.5044, 0.25, 0.1737], ["Ga", 0.7456, 0.0, 0.1737], ["Ga", 0.5044, 0.75, 0.1737], ["Ga", 0.7456, 0.5, 0.1737], ["P", 0.125, 0.125, 0.1302], ["As", 0.375, 0.375, 0.1302], ["P", 0.125, 0.625, 0.1302], ["As", 0.375, 0.875, 0.1302], ["P", 0.625, 0.125, 0.1302], ["As", 0.875, 0.375, 0.1302], ["P", 0.625, 0.625, 0.1302], ["As", 0.875, 0.875, 0.1302], ["Ga", 0.0034, 0.0052, 0.0875], ["Ga", 0.2512, 0.2449, 0.0862], ["Ga", 0.0026, 0.4965, 0.0869], ["Ga", 0.2514, 0.7478, 0.0861], ["Ga", 0.5058, 0.9999, 0.0854], ["Ga", 0.7466, 0.2496, 0.0846], ["Ga", 0.5022, 0.5018, 0.0851], ["Ga", 0.741, 0.7455, 0.0867], ["P", 0.1296, 0.3725, 0.0453], ["As", 0.3699, 0.113, 0.0364], ["P", 0.1297, 0.883, 0.0474], ["As", 0.3787, 0.626, 0.0405], ["P", 0.6254, 0.3793, 0.0369], ["As", 0.8761, 0.1233, 0.0407], ["P", 0.6208, 0.8687, 0.0424], ["As", 0.8625, 0.6125, 0.0432], ["Ga", 0.0271, 0.2362, 0.0018], ["Ga", 0.2489, 0.9622, 0.9908], ["Ga", 1.0, 0.753, 0.0135], ["Ga", 0.2135, 0.5272, 0.0036], ["Ga", 0.4966, 0.253, 0.9995], ["Ga", 0.7831, 0.9526, 0.005], ["Ga", 0.4812, 0.7754, 0.9927], ["Ga", 0.7286, 0.5191, 0.9896], ["Y", 0.1977, 0.6963, 0.9277], ["O", 0.1158, 0.699, 0.8186], ["O", 0.5036, 0.2404, 0.9433], ["O", 0.7844, 0.1864, 0.6184], ["O", 0.5893, 0.3928, 0.6025], ["Y", 0.6631, 0.4262, 0.5378], ["O", 0.7478, 0.7234, 0.9066], ["O", 0.2274, 0.0587, 0.7119], ["Si", 0.4551, 0.8583, 0.5964], ["O", 0.9416, 0.3458, 0.8827], ["Si", 0.4443, 0.8228, 0.7775], ["O", 0.5269, 0.8146, 0.9343], ["Y", 0.1426, 0.3951, 0.9048], ["O", 0.6902, 0.9821, 0.7475], ["O", 0.3988, 0.2982, 0.643], ["O", 0.5089, 0.8758, 0.8185], ["O", 0.9697, 0.6704, 0.7325], ["O", 0.6114, 0.2438, 0.784], ["O", 0.5823, 0.8575, 0.5721], ["O", 0.0958, 0.3572, 0.5588], ["Si", 0.1653, 0.6255, 0.5054], ["Y", 0.4078, 0.2576, 0.8821], ["Si", 0.5806, 0.598, 0.7615], ["Y", 0.6355, 0.0449, 0.8139], ["O", 0.3752, 0.7598, 0.5688], ["O", 0.6906, 0.7432, 0.6586], ["O", 0.1198, 0.1228, 0.973], ["O", 0.8355, 0.5543, 0.5293], ["O", 0.8521, 0.4672, 0.6392], ["O", 0.9717, 0.9102, 0.6091], ["O", 0.7868, 0.4591, 0.9369], ["O", 0.2302, 0.9733, 0.929], ["O", 0.1383, 0.8344, 0.7556], ["O", 0.4627, 0.5357, 0.6494], ["O", 0.9008, 0.6233, 0.8354], ["Y", 0.5754, 0.168, 0.6379], ["O", 0.6199, 0.6368, 0.9717], ["O", 0.0897, 0.5683, 0.8851], ["Y", 0.8423, 0.5445, 0.7701], ["O", 0.5603, 0.6046, 0.8912], ["Y", 0.2647, 0.0533, 0.4951], ["O", 0.3965, 0.996, 0.5944], ["O", 0.1461, 0.5044, 0.6344], ["O", 0.188, 0.1018, 0.6218], ["O", 0.0421, 0.2642, 0.6615], ["O", 0.3533, 0.4513, 0.5838], ["Si", 0.6547, 0.3196, 0.8242], ["O", 0.2488, 0.5008, 0.9486], ["O", 0.1914, 0.9644, 0.5513], ["O", 0.9034, 0.0923, 0.548], ["O", 0.8314, 0.3102, 0.5484], ["Y", 0.4153, 0.5603, 0.8449], ["O", 0.546, 0.519, 0.4892], ["O", 0.4904, 0.0772, 0.8705], ["O", 0.1584, 0.7497, 0.478], ["O", 0.0953, 0.5138, 0.4813], ["O", 0.7636, 0.0001, 0.8692], ["Y", 0.5015, 0.3117, 0.7336], ["O", 0.6552, 0.9927, 0.6457], ["O", 0.4982, 0.0722, 0.4879], ["O", 0.5052, 0.2894, 0.525], ["O", 0.3334, 0.7112, 0.88], ["Si", 0.757, 0.6776, 0.5318], ["O", 0.6541, 0.6152, 0.805], ["O", 0.3723, 0.3753, 0.451], ["O", 0.9092, 0.8952, 0.7566], ["Y", 0.3815, 0.9012, 0.877], ["O", 0.3696, 0.8841, 0.4615], ["Y", 0.6702, 0.5527, 0.6553], ["Si", 0.2019, 0.8033, 0.8004], ["Si", 0.3637, 0.0674, 0.7267], ["O", 0.7697, 0.4055, 0.8161], ["Si", 0.0247, 0.669, 0.8568], ["O", 0.6399, 0.6246, 0.5587], ["O", 0.1744, 0.7845, 0.6336], ["O", 0.691, 0.7258, 0.4883], ["Si", 0.8328, 0.0213, 0.7501], ["Y", 0.7385, 0.5492, 0.8668], ["O", 0.1005, 0.651, 0.55], ["Y", 0.648, 0.1104, 0.9164], ["Y", 0.1903, 0.311, 0.6194], ["O", 0.6852, 0.227, 0.4783], ["O", 0.9931, 0.3476, 0.9599], ["O", 0.4678, 0.0826, 0.6904], ["O", 0.4104, 0.9294, 0.7447], ["Y", 0.5694, 0.8884, 0.6924], ["O", 0.8884, 0.0972, 0.711], ["O", 0.6782, 0.5574, 0.7263], ["O", 0.9076, 0.3475, 0.4586], ["Y", 0.0718, 0.0711, 0.6763], ["Si", 0.2648, 0.0533, 0.5834], ["O", 0.5306, 0.7354, 0.7481], ["O", 0.3866, 0.1745, 0.7595], ["Y", 0.845, 0.282, 0.6794], ["Si", 0.7988, 0.1784, 0.5687], ["Y", 0.4874, 0.6944, 0.5178], ["O", 0.1024, 0.6488, 0.9867], ["O", 0.8922, 0.8771, 0.4656], ["Si", 0.6129, 0.7006, 0.9249], ["O", 0.9081, 0.4224, 0.7251], ["Si", 0.0337, 0.8041, 0.6372], ["Si", 0.5834, 0.1751, 0.5097], ["O", 0.9566, 0.6814, 0.6321], ["O", 0.7238, 0.9778, 0.9537], ["Y", 0.8893, 0.1565, 0.857], ["O", 0.0137, 0.0566, 0.8994], ["O", 0.8352, 0.786, 0.551], ["O", 0.6613, 0.1348, 0.5521], ["O", 0.549, 0.39, 0.8497], ["Y", 0.9797, 0.5186, 0.579], ["O", 0.8413, 0.0961, 0.794], ["O", 0.3061, 0.5827, 0.5094], ["O", 0.6416, 0.297, 0.6859], ["O", 0.3251, 0.8185, 0.9767], ["O", 0.0664, 0.0395, 0.483], ["Y", 0.995, 0.9094, 0.5364], ["Si", 0.8765, 0.3417, 0.9288], ["O", 0.197, 0.2413, 0.4796], ["Y", 0.8668, 0.8862, 0.9133], ["O", 0.6964, 0.2132, 0.8559], ["Si", 0.4527, 0.4167, 0.6197], ["Y", 0.2978, 0.6458, 0.6193], ["O", 0.3043, 0.4138, 0.8645], ["Y", 0.7527, 0.8614, 0.6112], ["O", 0.2131, 0.1991, 0.9], ["O", 0.8077, 0.2162, 0.9312], ["O", 0.0152, 0.8626, 0.6858], ["O", 0.2396, 0.9129, 0.8296], ["Y", 0.0006, 0.5344, 0.6796], ["Y", 0.3193, 0.3723, 0.5193], ["Si", 0.0081, 0.8109, 0.7342], ["O", 0.4425, 0.8082, 0.6437], ["O", 0.476, 0.498, 0.767], ["O", 0.3322, 0.7333, 0.7892], ["O", 0.2906, 0.1704, 0.5528], ["O", 0.9072, 0.8561, 0.9817], ["Si", 0.1391, 0.0894, 0.9228], ["O", 0.022, 0.7792, 0.8902], ["Y", 0.0058, 0.2463, 0.5116]]}, "structure_after_r2scan": {"lattice_angstrom": [[11.115, 0.0, 0.0], [0.0, 11.115, 0.0], [0.0, 0.0, 32.003]], "sites_fractional": [["Ga", 0.9903, 0.978, 0.4336], ["Ga", 0.2595, 0.2853, 0.4255], ["Ga", 0.9932, 0.4753, 0.4347], ["Ga", 0.261, 0.7773, 0.4339], ["Ga", 0.4906, 0.9836, 0.4365], ["Ga", 0.7702, 0.274, 0.432], ["Ga", 0.4924, 0.4809, 0.4386], ["Ga", 0.775, 0.7846, 0.4392], ["P", 0.1213, 0.3827, 0.3847], ["As", 0.3754, 0.1242, 0.3917], ["P", 0.1278, 0.8792, 0.389], ["As", 0.3792, 0.6283, 0.3953], ["P", 0.6292, 0.3825, 0.3917], ["As", 0.8761, 0.1225, 0.3917], ["P", 0.6305, 0.8791, 0.3943], ["As", 0.8758, 0.6276, 0.3966], ["Ga", 0.0035, 0.2465, 0.3464], ["Ga", 0.2467, 0.0037, 0.3463], ["Ga", 0.0046, 0.7462, 0.3486], ["Ga", 0.2507, 0.5088, 0.347], ["Ga", 0.5092, 0.2517, 0.3484], ["Ga", 0.7454, 0.0027, 0.3476], ["Ga", 0.5064, 0.7502, 0.3493], ["Ga", 0.7488, 0.507, 0.3484], ["P", 0.125, 0.125, 0.3039], ["As", 0.375, 0.375, 0.3039], ["P", 0.125, 0.625, 0.3039], ["As", 0.375, 0.875, 0.3039], ["P", 0.625, 0.125, 0.3039], ["As", 0.875, 0.375, 0.3039], ["P", 0.625, 0.625, 0.3039], ["As", 0.875, 0.875, 0.3039], ["Ga", 0.0044, 0.0, 0.2605], ["Ga", 0.2456, 0.25, 0.2605], ["Ga", 0.0044, 0.5, 0.2605], ["Ga", 0.2456, 0.75, 0.2605], ["Ga", 0.5044, 0.0, 0.2605], ["Ga", 0.7456, 0.25, 0.2605], ["Ga", 0.5044, 0.5, 0.2605], ["Ga", 0.7456, 0.75, 0.2605], ["P", 0.125, 0.375, 0.2171], ["As", 0.375, 0.125, 0.2171], ["P", 0.125, 0.875, 0.2171], ["As", 0.375, 0.625, 0.2171], ["P", 0.625, 0.375, 0.2171], ["As", 0.875, 0.125, 0.2171], ["P", 0.625, 0.875, 0.2171], ["As", 0.875, 0.625, 0.2171], ["Ga", 0.0044, 0.25, 0.1737], ["Ga", 0.2456, 0.0, 0.1737], ["Ga", 0.0044, 0.75, 0.1737], ["Ga", 0.2456, 0.5, 0.1737], ["Ga", 0.5044, 0.25, 0.1737], ["Ga", 0.7456, 0.0, 0.1737], ["Ga", 0.5044, 0.75, 0.1737], ["Ga", 0.7456, 0.5, 0.1737], ["P", 0.125, 0.125, 0.1302], ["As", 0.375, 0.375, 0.1302], ["P", 0.125, 0.625, 0.1302], ["As", 0.375, 0.875, 0.1302], ["P", 0.625, 0.125, 0.1302], ["As", 0.875, 0.375, 0.1302], ["P", 0.625, 0.625, 0.1302], ["As", 0.875, 0.875, 0.1302], ["Ga", 0.0028, 0.0056, 0.0877], ["Ga", 0.2507, 0.2451, 0.0862], ["Ga", 0.0026, 0.4966, 0.0867], ["Ga", 0.2502, 0.7477, 0.0863], ["Ga", 0.506, 0.0003, 0.0855], ["Ga", 0.7466, 0.249, 0.0847], ["Ga", 0.5028, 0.5017, 0.085], ["Ga", 0.7404, 0.745, 0.0865], ["P", 0.1287, 0.3716, 0.0451], ["As", 0.368, 0.1119, 0.037], ["P", 0.1276, 0.8822, 0.0481], ["As", 0.3768, 0.6251, 0.0407], ["P", 0.6269, 0.3788, 0.038], ["As", 0.8753, 0.122, 0.0407], ["P", 0.6198, 0.8683, 0.0427], ["As", 0.8619, 0.6112, 0.0432], ["Ga", 0.0271, 0.2328, 0.0019], ["Ga", 0.2433, 0.9645, 0.9912], ["Ga", 0.9985, 0.7527, 0.0135], ["Ga", 0.2114, 0.5267, 0.003], ["Ga", 0.4965, 0.2525, 0.0012], ["Ga", 0.7819, 0.9513, 0.0044], ["Ga", 0.4758, 0.7768, 0.9938], ["Ga", 0.7296, 0.5161, 0.9895], ["Y", 0.1952, 0.6992, 0.9275], ["O", 0.1122, 0.7061, 0.8178], ["O", 0.5041, 0.2368, 0.9455], ["O", 0.792, 0.1813, 0.6174], ["O", 0.5831, 0.4134, 0.6006], ["Y", 0.6594, 0.4299, 0.5364], ["O", 0.7443, 0.7239, 0.9074], ["O", 0.231, 0.0491, 0.7025], ["Si", 0.4444, 0.8515, 0.5959], ["O", 0.9399, 0.3437, 0.8823], ["Si", 0.4394, 0.8343, 0.7759], ["O", 0.5239, 0.8124, 0.937], ["Y", 0.1401, 0.3954, 0.904], ["O", 0.6837, 0.9904, 0.7456], ["O", 0.4096, 0.2572, 0.63], ["O", 0.5025, 0.8846, 0.8177], ["O", 0.9648, 0.6737, 0.7322], ["O", 0.5924, 0.2506, 0.7855], ["O", 0.5688, 0.8456, 0.5685], ["O", 0.1023, 0.3382, 0.5539], ["Si", 0.1574, 0.614, 0.5046], ["Y", 0.407, 0.2596, 0.8851], ["Si", 0.5741, 0.6049, 0.7655], ["Y", 0.6325, 0.0504, 0.812], ["O", 0.363, 0.7581, 0.5673], ["O", 0.6683, 0.7112, 0.6599], ["O", 0.1192, 0.1148, 0.9741], ["O", 0.8358, 0.5487, 0.5208], ["O", 0.8494, 0.4593, 0.6337], ["O", 0.9928, 0.9114, 0.6072], ["O", 0.7891, 0.458, 0.9371], ["O", 0.2283, 0.9709, 0.9283], ["O", 0.1255, 0.8486, 0.7561], ["O", 0.4645, 0.465, 0.6674], ["O", 0.9009, 0.6191, 0.8354], ["Y", 0.5867, 0.1435, 0.6354], ["O", 0.6213, 0.6335, 0.9731], ["O", 0.0938, 0.5695, 0.8834], ["Y", 0.8377, 0.5461, 0.7692], ["O", 0.5567, 0.6056, 0.8927], ["Y", 0.2639, 0.0486, 0.4905], ["O", 0.3938, 0.9908, 0.592], ["O", 0.1084, 0.4868, 0.6235], ["O", 0.183, 0.0989, 0.6151], ["O", 0.0438, 0.2547, 0.6595], ["O", 0.3431, 0.4451, 0.5918], ["Si", 0.6493, 0.3219, 0.8245], ["O", 0.2475, 0.5008, 0.9481], ["O", 0.1934, 0.9591, 0.5468], ["O", 0.9038, 0.0952, 0.5449], ["O", 0.8362, 0.3148, 0.5493], ["Y", 0.41, 0.5594, 0.8469], ["O", 0.5426, 0.5276, 0.4905], ["O", 0.4865, 0.0822, 0.8708], ["O", 0.1624, 0.739, 0.4782], ["O", 0.0916, 0.505, 0.4793], ["O", 0.7626, 0.0014, 0.8686], ["Y", 0.5082, 0.34, 0.729], ["O", 0.6727, 0.9657, 0.6424], ["O", 0.5052, 0.0709, 0.4872], ["O", 0.5059, 0.291, 0.5242], ["O", 0.3301, 0.7166, 0.8799], ["Si", 0.7667, 0.6755, 0.5264], ["O", 0.6625, 0.6279, 0.8049], ["O", 0.3701, 0.3789, 0.4524], ["O", 0.8947, 0.8939, 0.7557], ["Y", 0.3754, 0.9068, 0.8748], ["O", 0.373, 0.8815, 0.4613], ["Y", 0.6647, 0.5209, 0.6585], ["Si", 0.1936, 0.8146, 0.7996], ["Si", 0.3682, 0.0677, 0.7154], ["O", 0.7635, 0.4077, 0.8144], ["Si", 0.0239, 0.6692, 0.856], ["O", 0.6554, 0.6308, 0.5574], ["O", 0.144, 0.732, 0.64], ["O", 0.6922, 0.7296, 0.4857], ["Si", 0.8268, 0.0242, 0.7483], ["Y", 0.734, 0.5501, 0.8664], ["O", 0.0872, 0.6363, 0.5491], ["Y", 0.6472, 0.11, 0.9157], ["Y", 0.1887, 0.3005, 0.6173], ["O", 0.6893, 0.2317, 0.4794], ["O", 0.9941, 0.3428, 0.9595], ["O", 0.472, 0.0518, 0.68], ["O", 0.4124, 0.9435, 0.7441], ["Y", 0.5698, 0.8737, 0.6901], ["O", 0.8895, 0.0969, 0.7099], ["O", 0.6571, 0.5375, 0.7305], ["O", 0.9077, 0.3438, 0.4558], ["Y", 0.069, 0.0624, 0.6702], ["Si", 0.2664, 0.0501, 0.5786], ["O", 0.5284, 0.741, 0.7494], ["O", 0.3887, 0.1948, 0.7382], ["Y", 0.8513, 0.2777, 0.6778], ["Si", 0.8028, 0.1798, 0.5677], ["Y", 0.4969, 0.7072, 0.5197], ["O", 0.1022, 0.6491, 0.987], ["O", 0.8921, 0.8772, 0.4633], ["Si", 0.6108, 0.6993, 0.9267], ["O", 0.8965, 0.4347, 0.7188], ["Si", 0.0177, 0.8001, 0.6384], ["Si", 0.5853, 0.1766, 0.5094], ["O", 0.9117, 0.701, 0.6343], ["O", 0.7209, 0.9768, 0.9534], ["Y", 0.8887, 0.155, 0.8555], ["O", 0.0115, 0.0574, 0.8999], ["O", 0.8434, 0.7824, 0.5475], ["O", 0.6628, 0.1398, 0.5525], ["O", 0.553, 0.3944, 0.8537], ["Y", 0.9622, 0.4776, 0.5736], ["O", 0.8365, 0.0997, 0.7922], ["O", 0.2918, 0.5681, 0.5184], ["O", 0.648, 0.2898, 0.6828], ["O", 0.3189, 0.8195, 0.9793], ["O", 0.0644, 0.04, 0.481], ["Y", 0.9926, 0.9141, 0.5359], ["Si", 0.8763, 0.3391, 0.9285], ["O", 0.1978, 0.2368, 0.4766], ["Y", 0.8634, 0.8858, 0.9126], ["O", 0.6966, 0.2135, 0.8546], ["Si", 0.451, 0.3949, 0.6228], ["Y", 0.2402, 0.6234, 0.5956], ["O", 0.3019, 0.4101, 0.8645], ["Y", 0.7384, 0.8142, 0.6096], ["O", 0.2121, 0.1998, 0.9024], ["O", 0.805, 0.2153, 0.9317], ["O", 0.0065, 0.8662, 0.6856], ["O", 0.2282, 0.9224, 0.8303], ["Y", 0.9892, 0.549, 0.6735], ["Y", 0.3153, 0.3606, 0.5204], ["Si", 0.9988, 0.8151, 0.734], ["O", 0.4424, 0.8087, 0.643], ["O", 0.4639, 0.5164, 0.7768], ["O", 0.3236, 0.7503, 0.7868], ["O", 0.2966, 0.1627, 0.5472], ["O", 0.9066, 0.8562, 0.9815], ["Si", 0.1374, 0.0875, 0.9231], ["O", 0.0183, 0.777, 0.8905], ["Y", 0.0083, 0.2366, 0.5052]]}, "definitions": "The barrier for holes is the channel's valence edge less the insulator's, and that for electrons is the insulator's conduction edge less the channel's. By our own rule, the glass's valence edge passes over one filled level for every 20 anions, which in oxides usually puts it 0.2 to 0.7 eV under the highest, and with nitrogen can put it further. Its conduction edge passes over up to as many empty levels that are spread over fewer than ten atoms.", "run_times": ["r²SCAN and HSE06 on the channel's crystal in our DFT code (8 atoms): 49 s on 16 vCPUs (AMD EPYC).", "melt, quench and vibrations of the glass with PET-MAD, 6 runs (108 atoms): 786 to 2,354 s each on 4 vCPUs (AMD EPYC, Intel Xeon).", "r²SCAN relaxation of the glass in our DFT code, 6 runs (108 atoms): 112 to 362 s each on 16 vCPUs (AMD EPYC, Intel Xeon).", "levels of the glass in our DFT code, once with HSE06 and twice with dielectric-dependent PBE0, 6 runs (108 atoms): 221 to 355 s each on 16 vCPUs (AMD EPYC, Intel Xeon).", "melt and quench of the insulator on the channel with PET-MAD, 10 runs (227 atoms): 873 to 2,017 s each on 16 vCPUs (AMD EPYC).", "r²SCAN relaxation of the stack in our DFT code, 10 runs (227 atoms): 156 to 413 s each on 16 vCPUs (AMD EPYC, Intel Xeon)."]}